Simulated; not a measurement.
{"formula": "CrFe2Rh3", "space_group": "Cmmm", "property": "plasma frequency and Fermi velocity", "method": {"name": "r²SCAN", "program": "The DFT code and BoltzTraP2 26.3.1", "known_error": "In our tests on 28 metals, its plasma frequencies missed the measured ones by 13% in the median and were mostly too high, most of all in the magnets Fe and FeSn, at 1.7 and 2.6 times the measured."}, "notes": ["BoltzTraP2 interpolated the bands from 1463 irreducible k-points. The sums over the Fermi surface are at 300 K, without spin–orbit coupling. The plasma frequency is Drude's, unscreened. All electrons are taken to have one mean free path λ, which isn't calculated. Correlations that make electrons heavier are left out.", "These are the figures of the magnetic order that is given, and can change much with that order.", "The remaining notes are on the crystal's structure and ground state.", "r²SCAN puts the magnetic metals Cr, Fe and Co too low in energy beside many of their compounds, so one that has been made can seem unstable, most of all where that element is among its competing phases.", "r²SCAN can give a metal moments that are too large, or that the real one lacks, and can choose the wrong order."], "caution": "The crystal's structure or ground state is in some doubt; see the notes after the results.", "structure": {"cell": {"a": 4.238, "b": 12.732, "c": 6.054}, "sites": [["Cr", "4i", 0, 0.3315, 0], ["Fe", "2a", 0, 0, 0], ["Fe", "2d", 0, 0, 0.5], ["Fe", "4j", 0, 0.3332, 0.5], ["Rh", "4l", 0, 0.5, 0.2553], ["Rh", "8n", 0, 0.1642, 0.2606]], "relaxed_in": "r²SCAN", "starting_structure": "a calculated one from the Alexandria database"}, "values": {"plasma_frequency_eV": 2.68, "rms_fermi_velocity_1e5_m_per_s": 2.25, "resistivity_times_mean_free_path_1e-16_ohm_m2": 18.4, "lowest_plasma_frequency_eV": 2.51, "highest_plasma_frequency_eV": 2.86, "resistivity_times_mean_free_path_along_best_axis_1e-16_ohm_m2": 16.5, "resistivity_times_mean_free_path_along_worst_axis_1e-16_ohm_m2": 21.8, "spin_polarisation_of_current_percent": 30}, "ground_state": {"method": "r²SCAN", "program": "dft", "energy_above_hull_meV_per_atom": 45, "magnetic_order": "ferrimagnetic"}, "notes_on_the_results": {"notes": ["The plasma frequency is 2.86 eV along a, 2.67 along c and 2.51 along b, with a root mean square of 2.68.", "The resistivity times λ is 16.5 × 10⁻¹⁶ Ω m² along a, 17.8 along c and 21.8 along b, with a harmonic mean of 18.4.", "The mean plasma frequency is 2.16 eV for the majority spin and 1.59 eV for the minority spin, which add in squares. In these sums the two spins have 0.33 and 0.41 states per eV and atom, with root-mean-square velocities of 2.70 and 1.80 × 10⁵ m/s. With one relaxation time, the current's spin polarisation is 30%, in favour of the majority spin.", "The remaining notes are on the crystal's structure and ground state.", "The crystal's relaxation moved far from the starting structure.", "In its magnetic order, a distortion shifts atoms by up to 0.04 Å, which is averaged out in the structure that is given.", "The ground state leaves out spin–orbit coupling, which is strong on Rh, and can change or remove the moments, and with them the order and any gap."]}, "run_times": {"this_property": ["r²SCAN single point with band energies, 12 runs (12 atoms, 540 k-points, spin-polarised): from 56 s (bands at 88 k-points) to 1.9 min (bands at 320 k-points) on 16 vCPUs (AMD EPYC), summing to 16 min.", "BoltzTraP2, band interpolation and Boltzmann transport, 4 runs (12 atoms, 17 bands): from 5 s (88 irreducible k-points) to 19 s (1,463 irreducible k-points) on 4 vCPUs (AMD EPYC), summing to 38 s.", "Together these used 4.3 vCPU-hours."]}}